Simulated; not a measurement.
{"formula": "Bi5Ti2O12", "space_group": "C2/m", "property": "electronic permittivity and Born charges", "method": {"name": "HSE06 perturbation theory, with the ions held, on the structure from r²SCAN, in its magnetic order", "program": "dft", "known_error": "In our tests of HSE06 on 15 magnetic insulators, beside four in which it gave no value or didn't finish, the electronic permittivity was typically 6% from the measured one, and no crystal's mean error was much over 10%, except in two compounds of Eu, whose values were 20 and 51% too high."}, "notes": ["HSE06, or a U, can also open a gap in a crystal that is really a metal, and an insulator's response then doesn't apply to it.", "The structure's stability wasn't tested in HSE06.", "The remaining notes are on the crystal's structure and ground state.", "Without a U, r²SCAN can turn an insulating oxide or halide with moments into a metal.", "r²SCAN can give a metal moments that are too large, or that the real one lacks, and can choose the wrong order."], "caution": "Some of these results are doubtful; see the notes after them.", "structure": {"cell": {"a": 12.642, "b": 6.057, "c": 7.321, "beta": 107.55}, "sites": [["Bi", "2a", 0, 0, 0], ["Bi", "4i", 0.3085, 0, 0.1484], ["Bi", "4i", 0.3121, 0, 0.6662], ["Ti", "4h", 0, 0.2383, 0.5], ["O", "4i", 0.0018, 0, 0.3241], ["O", "4i", 0.4996, 0, 0.68], ["O", "8j", 0.1417, 0.242, 0.072], ["O", "8j", 0.1598, 0.2676, 0.5863]], "relaxed_in": "r²SCAN", "starting_structure": "a calculated one from the Alexandria database"}, "values": {"electronic_permittivity": null, "refractive_index": null, "principal_refractive_indices": null, "birefringence": null, "reflectance_below_the_gap": null, "electronic_polarisability_Å3_per_formula_unit": null, "electronic_permittivity_tensor": null, "born_charges_e": null}, "ground_state": {"method": "r²SCAN", "program": "dft", "energy_above_hull_meV_per_atom": 62, "magnetic_order": "ferromagnetic", "kind_of_order_is_decided_in_this_method": false}, "notes_on_the_results": {"notes": ["The numbers that follow are only as calculated, and are too unsure to count as results. The response to a field didn't converge with the k-points of our usual mesh, and a run on a finer one gave no result.", "Electronic permittivity ε∞, with the ions held: 7.63 along b, and from 6.55 to 7.54 in the plane of a and c, with a mean of 7.24. Well below the gap and above the vibrations, the mean gives a refractive index of 2.691, and the birefringence is 0.202.", "Born charges in e, as means over directions, with their range over an element's sites: Bi +4.92 to +5.22, Ti +5.57, O −3.29 to −2.75.", "The crystal has no gap in r²SCAN, and a separate run found one of 0.48 eV in HSE06. Spin–orbit coupling, which is left out, may narrow or close this gap. In our tests on 266 insulators with bismuth, it took 0.45 eV off the gap in the median, and up to 1.7.", "Where the gap without exact exchange is narrow or closed, as it is here, HSE06's electronic permittivity can be far off.", "The remaining notes are on the crystal's structure and ground state.", "The magnetic order is undecided, since the lowest states are too close to rank with confidence."]}, "run_times": {"this_property": ["HSE06 single point (19 atoms, 36 k-points, spin-polarised): 51 s on 16 vCPUs (AMD EPYC).", "HSE06 DFPT permittivity and Born charges with their ground state (19 atoms, 36 k-points, spin-polarised): 30 min on 32 vCPUs (AMD EPYC).", "PBEsol single point (19 atoms, 36 k-points, spin-polarised): 21 s on 4 vCPUs (AMD EPYC).", "PBEsol single point, 3 runs (19 atoms, 336 k-points): from 11 s to 21 s (spin-polarised) on 16 vCPUs (AMD EPYC), summing to 50 s.", "PBEsol single point with band energies (19 atoms, 200 k-points, bands at 238 k-points): 20 s on 16 vCPUs (AMD EPYC).", "HSE06 DFPT permittivity and Born charges with their ground state, unfinished (19 atoms, 135 k-points, spin-polarised): 11 h on 32 vCPUs (AMD EPYC).", "Together these used 369 vCPU-hours."]}}